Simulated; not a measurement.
{"formula": "CaC6", "space_group": "P6_3/mmc", "property": "optical response and colour of a metal", "method": {"name": "r²SCAN", "program": "dft", "known_error": "In our tests on 21 metals, its reflectance near 633 nm missed the measured one by 4 percentage points in the median, but by 19 to 28 in copper, TiN and AuAl₂, and in an earlier test by 38 in VN."}, "notes": ["The spectrum is that of independent particles, without local fields or spin–orbit coupling. The free electrons' damping isn't calculated, but taken as 0.1 eV. The transitions between bands are smeared by 0.1 eV, and their lifetimes, which would smooth peaks and dips, are left out.", "The lowest plasmon is taken as the first energy at which ε₁ rises through zero with an ε₂ under 2, or under 5 if that zero is sharp. The strongest peak of energy loss can lie far higher."], "values": {"unscreened_plasma_energy_of_free_electrons_eV": 5.99, "least_unscreened_plasma_energy_over_polarisations_eV": 3.4, "polarisation_of_plasmon_and_onset": "across c", "lowest_plasmon_eV": 3.94, "interband_onset_eV": null, "width_of_clear_window_above_plasmon_eV": 0.0, "reflectance_percent": {"450 nm": 59, "550 nm": 70, "633 nm": 67, "650 nm": 67}, "permittivity_at_633_nm": {"ε1": -6.5, "ε2": 2.3}, "dip_in_reflectance": {"wavelength_nm": 720, "reflectance_percent": 66}, "interband_ε2": {"0.5 eV": 20, "0.75 eV": 6.9, "1 eV": 3.5, "1.25 eV": 2.6, "1.5 eV": 2.1, "2 eV": 2.0, "3 eV": 1.6, "5 eV": 2.2}, "plasmonic_quality_−ε1/ε2_at_633_nm": 2.8, "colour_CIELAB": {"L*": 86, "a*": -2, "b*": 8, "C*": 9}, "sunlight_absorbed_by_an_opaque_piece_percent": 29, "daylight_through_a_10_nm_film_percent": 64, "width_of_hyperbolic_range_eV": 0.82, "absorption_of_a_small_sphere_in_water_um2_per_um3": {"400 to 700 nm": 65, "700 to 1350 nm": 8.8}, "mean_interband_ε2_from_800_to_2500_nm": 5.4}, "structure": {"cell": {"a": 4.33, "c": 8.908}, "sites": [["Ca", "2c", "1/3", "2/3", 0.25], ["C", "12i", 0.3333, 0, 0]], "relaxed_in": "r²SCAN", "starting_structure": "a calculated one from the Open Quantum Materials Database"}, "ground_state": {"method": "r²SCAN", "program": "dft", "energy_above_hull_meV_per_atom": 36, "magnetic_order": "none"}, "notes_on_the_results": {"notes": ["A reflectance is a flat surface's at normal incidence, and the colour is that of its mirror reflection in daylight. They and ε are means over polarisations. The film is free-standing, and the sunlight is AM1.5G. The sphere is far smaller than the wavelength, and a value for a range is a mean over photon energy. The dip is the lowest clear local minimum from 390 to 750 nm, and its place is only rough.", "The crystal is so anisotropic that the film is calculated from the whole tensor of ε, and not from its mean. The film's value is the daylight that passes through flat grains which are much wider than the wavelength, averaged over all their orientations, for unpolarised light that falls face on. A single crystal 10 nm thick would pass 56 to 70%, depending on its orientation. A film whose grains are far smaller than its thickness would pass 64%, by Bruggeman's effective medium. We haven't tested either model of the grains against a measured film, and grains of a size between them can give a value outside both.", "The free electrons' plasma energy is 5.99 eV (6.9 across c and 3.4 along c). The plasmon is given for light polarised across c, where the crystal conducts best. With the transitions between bands, the lowest plasmon lies at 3.94 eV, where that polarisation's ε₁ rises through zero and ε₂, with the free electrons' part, is 1.1. By axis, the lowest plasmons are: 3.94 eV across c and none under 8 eV (a zero at 1.49 eV is too damped) along c.", "Up to 8 eV, the mean ε₂ of the transitions between bands has local peaks of 2.5 at 2.1 eV, 2.3 at 3.5 eV and 2.3 at 4.9 eV. For light polarised across c, the ε₂ of the transitions between bands is already over 1 at 0.3 eV, the lowest energy that is looked at, so no onset is given. But it falls under 1 higher up. Counting only energies below 5 eV, it stays there longest from 2.08 eV, and that stretch ends at 3.10 eV. It is over 1 at the plasmon, so no clear window, in which it would stay under 1, opens there.", "At 633 nm, by axis, ε is −12 + 1.8i across c and 3.8 + 3.4i along c. Depending on the polarisation, it reflects 92% across c and 18% along c, a contrast of 74 points.", "Between 0.5 and 5 eV, a small sphere of it in water absorbs with its most prominent peak at 2.75 eV, where its cross-section for each volume is 206 μm² per μm³ and ε is −3.6 + 0.98i for the polarisation that absorbs most. The sphere's plasmon needs ε₁ near −3.5 and a small ε₂.", "From 2.47 eV to 3.29 eV the crystal is hyperbolic: ε₁ is negative for one polarisation and positive for another, and in both larger in size than ε₂. The loss matters least at 2.60 eV, where ε is −4.6 + 0.89i across c and 3.1 + 2.1i along c. Its lower end is set by the positive ε₁, and just beyond it ε is 1.9 + 1.9i along c. Its upper end is set by the positive ε₁, and just beyond it ε is 3.8 + 3.8i along c. The next widest such range is from 1.76 to 2.00 eV."]}, "run_times": {"this_property": ["r²SCAN single point with independent-particle optics (14 atoms, 500 k-points, 96 bands, k·p interpolation between the k-points): 42 s on 4 vCPUs (AMD EPYC)."]}}